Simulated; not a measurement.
{"step": "CHNH2* → CNH2* + H*", "face": "RhAl(110)", "about": "Part of a network of reactions for the thermal atomic layer deposition of RhAl on itself. The slab was cut from the crystal at rev-vdW-DF2's lattice (a = 2.990 Å), and is 6.4 Å thick, with its lowest 50% of atoms held and Al and Rh outermost. In rev-vdW-DF2 it had the lowest surface energy of 8 endings of 5 low-index faces that aren't polar, each in its smallest cell, at chemical potentials midway between those of the film's equilibria with its two neighbouring solids. In rev-vdW-DF2's tests of this slab with Cl, CO and an adatom, a finer k-mesh than the energies' moved an energy of adsorption by up to 0.04 eV (2.3%), a wider cell (where the site was the same) by 0.009 eV (0.5%), and more held layers by 0.06 eV (3.7%), where the percentages are of those energies' mean size.", "method": "Plane-wave PAW DFT in our DFT code. rev-vdW-DF2 made the structures and vibrations, from starts that learned potentials proposed, and r²SCAN+rVV10, optB88-vdW and RPBE are single points on those structures. optB88-vdW is close kin to rev-vdW-DF2, so their agreement shows little, and RPBE has no dispersion, so it binds large fragments too weakly. A star marks what is adsorbed. Each fragment is alone in its cell on a clean face, where a film that grows is crowded and rough. Energies are electronic, with no zero-point energy unless they say so. The slab is Al32Rh32, with its lowest 32 atoms held, in a cell of 1.01 nm² by 22.5 Å, with a dipole correction. Its k-mesh is 2×2 shifted for structures and 3×3 for energies, which are extrapolated from a Gaussian smearing of 0.2 eV. Each energy had a search for lower electronic states. rev-vdW-DF2's also tested for a magnet, and the other methods have spin only where it found one. Wavenumbers are with the slab held still, so by the reduced mass the stretch of a bond to one of its atoms is too low, by up to about half where that atom is much the lighter. Reactants and products are each at their lowest found, and apart, from runs that aren't among those timed here. Atoms count as bonded within 1.22 times the sum of their covalent radii plus 0.1 Å, and hollows of different stacking aren't told apart.", "search": "The learned potential PET-MAD began 18 scans and 40 guesses with the bonds half made, and refined the lowest, which it also tried at 24 other places. Another learned potential climbed from 32 copies of the lowest tops. DFT tried 3 of the lowest paths, and a lower one may exist. Moves between sites and conformers are taken to be faster than the step. One calculator jumped between all these structures, which is the likely cause of any warning on its trajectory's energy.", "known_errors": ["Against 15 barriers of small molecules on Ru, Rh, Ir and NiAl, derived from measurements (three are those of functionals that match molecular beams, one of them RPBE), the mean absolute error was 0.41 eV (46% of the mean size) in rev-vdW-DF2, 0.50 (55%) in r²SCAN+rVV10, 0.35 (39%) in optB88-vdW and 0.16 (18%) in RPBE. On average rev-vdW-DF2 put the 7 from the gas 0.56 eV (77%) too low, the 5 splittings on the surface 0.29 eV (31%) too low and the 3 recombinations 0.28 eV (22%) too high. In rev-vdW-DF2, 29 differences between them of over 0.2 eV (0.87 on average) were 58% off, and 86% had the right sign. So rev-vdW-DF2 missed our pass mark (0.2 eV and 25%, with differences under 50% off and 85% right in sign). RPBE met it. Trends between faces are barely tested. No measured case had a halogen, a precursor or a large ligand, or was on Mo or a silicide.", "A random 162 steps were searched again on PET-MAD alone, about three times as hard and from another seed. In rev-vdW-DF2 its top was over 0.1 eV lower (about 14% of a typical barrier) in 24, and that much higher in 11. Only 10 of the lower ones were converged saddles that lead to the products, and those were at most 0.5 eV lower.", "As a test of the program alone, VASP made r²SCAN+rVV10 single points on the same structures for 1099 steps of smaller fragments without spin. Its barriers differed from our DFT code's by a mean 0.004 eV (0.6% of their mean size), and by at most 0.03."], "outcome": "The top is a saddle that was converged on DFT's forces, with a negative curvature along its mode. DFT relaxations from its two sides gave the structures before and after it. Those could stop at 0.05 eV/Å, so either may be a shelf and no true minimum.", "top_above_the_reactants_eV": {"rev-vdW-DF2": 0.67, "r²SCAN+rVV10": 0.63, "optB88-vdW": 0.79, "RPBE": 0.76, "range": "0.16 eV, 22% of their mean size (0.16 eV without RPBE)"}, "reaction_energy_eV": {"rev-vdW-DF2": -0.22, "r²SCAN+rVV10": -0.28, "optB88-vdW": -0.1, "RPBE": -0.11, "range": "0.18 eV, 101% of their mean size (0.18 eV without RPBE)", "signs": "agree"}, "rates": {"about": "By transition-state theory, at kT/h over the highest in free energy of the top and the two sides, with no tunnelling, diffusion or count of equivalent paths. Where two fragments meet, a constant is per site, and is to be multiplied by both coverages. The adsorbate's atoms vibrate harmonically on a rigid slab, with imaginary modes and those under 50 cm⁻¹ raised to that, which understates the entropy of what is loosely bound.", "°C": [200, 300, 400], "forward": {"rev-vdW-DF2_zero_point_change_to_the_top_eV": -0.16, "rev-vdW-DF2_prefactor_over_the_top_at_300_°C_per_s": "4.5e+12", "log10_rate_constant_per_s": {"rev-vdW-DF2": [7.2, 8.2, 8.9], "r²SCAN+rVV10": [7.5, 8.5, 9.1], "optB88-vdW": [5.9, 7.1, 8.0], "RPBE": [6.1, 7.3, 8.2], "range": [1.6, 1.4, 1.1], "range_without_RPBE": [1.6, 1.4, 1.1]}}, "backward": {"rev-vdW-DF2_zero_point_change_to_the_top_eV": 0.01, "rev-vdW-DF2_prefactor_over_the_top_at_300_°C_per_s": "8.4e+12", "log10_rate_constant_per_s": {"rev-vdW-DF2": [3.4, 5.1, 6.3], "r²SCAN+rVV10": [3.0, 4.8, 6.0], "optB88-vdW": [3.3, 5.0, 6.2], "RPBE": [3.4, 5.1, 6.3], "range": [0.4, 0.3, 0.3], "range_without_RPBE": [0.4, 0.3, 0.3]}}}, "in_rev-vdW-DF2": {"apart": {"CHNH2*": "C to 1 Rh", "CNH2*": "C to 2 Rh", "H*": "H to 1 Al and 2 Rh"}, "along_the_path": {"before": {"eV_against_the_top_on_the_structures_mesh": -0.67, "parting_C1–H2_Å": 1.1, "bonded": "C to 1 Rh"}, "top": {"eV_against_the_top_on_the_structures_mesh": 0.0, "parting_C1–H2_Å": 1.45, "bonded": "C to 2 Rh; H to 1 Rh"}, "after": {"eV_against_the_top_on_the_structures_mesh": -0.83, "parting_C1–H2_Å": 3.04, "bonded": "C to 2 Rh; H to 2 Rh"}}, "at_the_top": {"bonds_to_the_slab_Å": {"C1–Rh(s)": [1.99, 2.08], "H2–Rh(s)": [1.66]}, "own_bonds_Å": {"C1–N3": 1.34, "N3–H4": 1.02, "N3–H5": 1.02}, "bader_charge_e": -0.19, "bader_charges_e": {"C1": 0.15, "H2": -0.03, "N3": -1.13, "H4": 0.42, "H5": 0.4}, "work_function_eV": {"clean": 5.05, "with_it": 4.0}, "d_band_centre_of_the_bonded_atoms_when_clean_eV": -1.61, "largest_move_of_a_slab_atom_Å": 0.2, "wavenumbers_cm-1": "627i 66 191 314 371 398 492 556 624 1117 1336 1574 1873 3379 3510", "structure_Å": "C1 0.00 0.00 1.44; H2 -1.21 -0.78 1.60; N3 0.36 -0.04 2.73; H4 1.07 0.62 3.06; H5 0.02 -0.74 3.38; Rh(s) 0.58 1.17 -0.06; Rh(s) -0.99 -1.13 0.00"}}, "run_times": ["a search for a fragment's poses with the learned potential PET-MAD (69 atoms): 105 s on 16 vCPUs (AMD EPYC).", "a search for a step's saddles with the learned potential PET-MAD (69 atoms): 590 s on 16 vCPUs (Intel Xeon).", "rev-vdW-DF2 search for a saddle and its ends in our DFT code, with the learned potential PET-MAD choosing the steps, 2 runs (69 atoms): 754 to 769 s each on 16 vCPUs (Intel Xeon).", "rev-vdW-DF2 relaxation of a slab in our DFT code (64 atoms): 21 s on 16 vCPUs (AMD EPYC).", "rev-vdW-DF2 single point on a slab in our DFT code, with a search for lower electronic states, 3 runs (64 to 69 atoms): 12 to 272 s each on 16 vCPUs (AMD EPYC, Intel Xeon).", "r²SCAN+rVV10 single point on a slab in our DFT code, with a search for lower electronic states, 2 runs (64 to 69 atoms): 55 to 72 s each on 16 vCPUs (AMD EPYC).", "optB88-vdW single point on a slab in our DFT code, with a search for lower electronic states, 2 runs (64 to 69 atoms): 19 to 32 s each on 16 vCPUs (AMD EPYC).", "RPBE single point on a slab in our DFT code, with a search for lower electronic states, 2 runs (64 to 69 atoms): 16 to 19 s each on 16 vCPUs (AMD EPYC).", "searches for saddles and their ends with a learned potential, and not DFT (69 atoms): 19 s on one shared H100.", "rev-vdW-DF2 force constants of an adsorbate by finite differences in our DFT code (69 atoms): 263 s on 16 vCPUs (AMD EPYC)."]}